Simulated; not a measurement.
{"formula": "Ag2Ga2Se3S", "space_group": "C2", "property": "point defect", "of": {"defect": "Mn on Ga's site"}, "method": {"name": "r²SCAN supercell at one k-point, searched from several starting structures in PBEsol, corrected for its size, and set against HSE06's band edges", "program": "VASP 6.6.1, with our DFT code for the band edges and the permittivity, and pydefect 0.10.1 for the correction", "known_error": "Twenty-nine levels of Ti to Cu, nearly all in tetrahedral semiconductors, were 0.2 eV from measured ones on average, but both in gaps of over 3.5 eV were 0.8 too high; formation energies were 0.5 eV off for Schottky and Frenkel pairs, nearly all in halides, and a like calculation of neutral oxygen vacancies was 0.8 eV off."}, "notes": ["Charges from +4 to −2 were calculated, in a supercell of 48 atoms whose images lie 10.9 Å apart. There, at one mean-value k-point, away from Γ, VASP relaxed 36 defect structures with PBEsol, and then, with r²SCAN, the best at each charge that the defect held. A relaxation stops, often at its first step in the second functional, once it is predicted to gain under 4 meV more in the first or 8 meV in the second, and that gain is counted. One that runs out of steps may have up to 50 meV left. The size correction (after Kumagai and Oba) uses a static permittivity of 10.1 to 10.4 by axis.", "Where Mn has a partly filled d or f shell, its levels are less sure, since r²SCAN misplaces such a shell.", "Only the nearest neighbours are listed, so longer bonds may be left out.", "The remaining notes are on the crystal's structure and ground state.", "r²SCAN puts Cu's and Ag's filled d levels too high, so such a compound's gap is typically 0.6 to 1.1 eV too narrow, and can close."], "caution": "Some of these results are doubtful; see the notes after them.", "values": {"host_band_gap_eV": 1.64, "stable_charges": [0, -1], "further_charges_may_be_stable": true, "transition_levels": [{"charges": "0/-1", "above_valence_band_eV": null, "below_conduction_band_eV": null}], "formation_energy_with_fermi_level_at_valence_band_top_eV": {"0": null, "-1": 1.2}, "formation_energy_with_fermi_level_in_mid_gap_eV": 0.38, "growth_for_these_energies": {"favours_the_defect": "most", "chemical_potentials_from_elements_at_0_K_eV": {"Mn": -2.02, "Ga": -1.9}, "in_equilibrium_with": ["solid AgGaSe₂ from the Materials Project", "solid AgSe₂ (structure by analogy)", "solid MnS from the Materials Project", "solid Ag₉GaSe₆ from the Materials Project"]}, "unpaired_electrons": {"0": 4, "-1": 5}}, "structure": {"cell": {"a": 12.29, "b": 6.011, "c": 5.883, "beta": 118.43}, "sites": [["Ag", "4c", 0.1139, 0, 0.8276], ["Ga", "4c", 0.1246, 0.4961, 0.3764], ["Se", "2a", 0, 0.7206, 0], ["Se", "4c", 0.2429, 0.2359, 0.2699], ["S", "2b", 0, 0.3002, 0.5]], "relaxed_in": "r²SCAN", "starting_structure": "a calculated one from the Materials Project"}, "ground_state": {"method": "r²SCAN", "program": "our DFT code", "energy_above_hull_meV_per_atom": 2, "magnetic_order": "none"}, "notes_on_the_results": {"notes": ["Aligned by the mean electrostatic potential, HSE06's valence-band top lies 0.39 eV below r²SCAN's, and its conduction-band bottom 0.22 eV above r²SCAN's, whose gap is 1.04 eV with the supercell's settings. Unless it is said below, a deep level stays put while those edges move, so its depth changes by that edge's shift.", "At a charge of 0 the hole has a wide orbital made of the band's own states, so that hole's energy is counted from the valence-band top, and moves with it from r²SCAN to HSE06. It isn't clear whether one of its orbitals shifts with a band edge from r²SCAN to HSE06, which leaves its acceptor level (between 0.27 and 0.66 eV above the valence-band top) unsettled.", "At a charge of 0, with four unpaired electrons and 90% of the atoms' spin on one Mn, it has 1 S at 2.33 Å and 3 Se at 2.48 Å, where Ga had 1 S at 2.31 Å and 3 Se at 2.42 Å. At a charge of −1, with five unpaired electrons and 95% of the atoms' spin on one Mn, it has 1 S at 2.37 Å and 3 Se at 2.52 Å, where Ga had 1 S at 2.31 Å and 3 Se at 2.42 Å.", "These energies put the crystal 2 meV per atom above its competing phases of other formulas, which is within the functional's error, so it is taken as level with them, which narrows the chemical potentials' range or fixes them.", "At a charge of 0 the defect can capture an electron from the conduction-band bottom, which frees 1.37 eV. Its luminescence isn't settled, since its level (0/−1) turns on whether one of its orbitals moves with a band edge, which is in doubt, so these numbers are only for information. The atoms then move, by 2.3 amu^½ Å in mass-weighted distance, and give 0.13 eV to phonons, so the emission peaks at 1.24 eV. Of that relaxation, 0.07 eV is the correction for the cell's size, mostly for the ions' polarisation beyond it. The motion and its forces are only those within the cell. They relax too little within the cell for the phonons' energy to be told from noise, but by a classical estimate the band is 0.19 eV wide at half its height at 300 K. As it came, that energy is 26 meV, for a Huang–Rhys factor of 5.0, which is only for information. The two states' parabolas cross 3.0 eV up, which is the classical barrier to capture without light. Any error in HSE06's gap passes into these energies.", "These numbers aren't settled, and are only for information. With the Fermi level at the valence-band top, the formation energy came out at 0.93 eV at a charge of 0. Counted from the valence-band top, the runs put the level (0/−1) at 0.27 eV.", "With the Fermi level at the valence-band top, the formation energy is 3.36 eV at a charge of +4, 1.39 eV at +2 and 1.01 eV at +1. By these runs those charges are never stable, and in a larger cell the defect may not keep them.", "Elemental Mn is taken as antiferromagnetic, body-centred cubic δ-Mn. That came out below α-Mn, the real form at room temperature, in the collinear magnetic orders that we calculated. With the Fermi level less than 0.44 eV below the conduction-band bottom its energy is below zero, so it would form until it had pushed the Fermi level back."]}, "run_times": {"this_property": ["Our DFT code, r²SCAN single point (8 atoms, 60 k-points): 11 s on 4 vCPUs (AMD EPYC).", "Our DFT code, HSE06 single point with band energies (8 atoms, 75 k-points, bands at 1 k-point): 1.7 min on 16 vCPUs (AMD EPYC).", "Our DFT code, r²SCAN single point with band energies (8 atoms, 5×5×5 k-mesh, bands at 4 k-points): 20 s on 4 vCPUs (AMD EPYC).", "Our DFT code, r²SCAN DFPT Γ-point phonons, permittivity and Born charges with their ground state (8 atoms, 135 k-points, 594-point k-mesh for the density and further k-points of its own for the field's response): 5.2 min on 16 vCPUs (AMD EPYC).", "pydefect, finite-size charge corrections, 37 runs: 2 s each on 4 vCPUs, summing to 74 s.", "Its runs, timed or not, include those on the perfect crystal, and any on an element, but not those behind its hull of competing phases."]}}